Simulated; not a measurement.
{"formula": "ScZr2Ru4Al", "space_group": "R-3m", "property": "Mössbauer parameters", "of": {"nucleus": "99Ru"}, "method": {"name": "r²SCAN", "program": "dft", "known_error": "In our tests its isomer shifts missed 11 measured ones by 0.06 mm/s on average, of a range of 1.9."}, "notes": ["The parameters are for atoms at rest. Velocities are for the γ ray of 89.4 keV. The coupling is eQVzz, for the excited level's tabulated quadrupole moment Q of +231 mb (Stone, IAEA, INDC(NDS)-0833, 2021). A site's number counts its element's sites in the structure's order.", "The isomer shift is against Ru metal, from the density at the nucleus by a straight line that is fitted to the measured shifts of 11 sites. Four of those are complex ions, which we calculated in salts of our own choice. We haven't compared this nucleus's calculated couplings with measured ones."], "structure": {"cell": {"a": 4.501, "c": 21.92}, "sites": [["Sc", "3a", 0, 0, 0], ["Zr", "6c", 0, 0, 0.2463], ["Ru", "6c", 0, 0, 0.1257], ["Ru", "6c", 0, 0, 0.3773], ["Al", "3b", 0, 0, 0.5]], "relaxed_in": "r²SCAN", "starting_structure": "a calculated one from the Alexandria database"}, "values": {"sites": {"Ru1": {"isomer_shift_mm_per_s": -0.26, "quadrupole_coupling_mm_per_s": 0.58, "Vzz_1e21_V_per_m2": 7.51, "asymmetry": 0, "Vzz_axis": "along c (along its bonds to Sc and Zr)"}, "Ru2": {"isomer_shift_mm_per_s": -0.15, "quadrupole_coupling_mm_per_s": -0.3, "Vzz_1e21_V_per_m2": -3.85, "asymmetry": 0, "Vzz_axis": "along c (along its bonds to Al and Zr)"}}, "mean_isomer_shift_mm_per_s": -0.21}, "ground_state": {"method": "r²SCAN", "program": "dft", "energy_above_hull_meV_per_atom": 9, "magnetic_order": "none"}, "notes_on_the_results": {"notes": ["By Löwdin's projections, Ru1's d orbitals hold 7.53 electrons, and dxy + dx²−y² − (dxz + dyz)/2 − dz² is −0.01, with z along the axis of Vzz; Ru2's d orbitals hold 7.52 electrons, and dxy + dx²−y² − (dxz + dyz)/2 − dz² is +0.03, with z along the axis of Vzz. These counts move charge from anions to cations, so they compare only between sites with like neighbours, and to about 0.03 electron. A positive imbalance makes Vzz more positive, but uneven p orbitals, which aren't counted, often outweigh it."]}, "run_times": {"this_property": ["r²SCAN single point with electric field gradients (8 atoms, 2,916 k-points): 10 s on 16 vCPUs (AMD EPYC).", "r²SCAN single point with electric field gradients (8 atoms, 1,372 k-points): 14 s on 4 vCPUs (AMD EPYC).", "r²SCAN single point (8 atoms, 864 k-points): 13 s on 4 vCPUs (AMD EPYC).", "Together these used 4.5 vCPU-minutes."]}}